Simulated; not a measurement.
{"material": "amorphous Ti₀.₈Nb₀.₂O₂.₁ on SiGe₃", "family": "amorphous insulators on silicon, germanium and other cubic channels", "design": {"channel": "SiGe3", "host": "Ti", "guest": "Nb", "share": 0.2, "nitrogen": 0}, "what": "one periodic stack of amorphous Ti₀.₈Nb₀.₂O₂.₁ and SiGe₃(001), with two interfaces", "formula": "Nb8Ti32Ge64O100Si24", "method": "A stack is periodic, with two abrupt interfaces on SiGe₃(001), and has no native oxide, interlayer, hydrogen or fixed charge. The insulator has just enough extra anions to take the electrons of the faces' cut bonds. The channel is an unstrained, ordered cell of eight atoms, and not a random alloy. The insulator was melted and quenched between the faces by the learned potential PET-MAD, with every mass set to 25 u, under restraints that keep the channel whole, its back bonds free of anions, the anions apart and the film unpolarised. Then r²SCAN relaxed it for up to about eight steps at one k-point, with the channel's inner planes held, and lined up the two sides by the potentials at their atoms. The insulator's edges are medians over 6 cells of the glass alone, which PET-MAD quenched and r²SCAN relaxed. They are from PBE0 with 1/ε∞ of exact exchange, in one snapshot of PET-MAD's zero-point and 300 K vibrations. The channel's edges are HSE06's at r²SCAN's lattice, with the valence edge raised as spin–orbit coupling raises r²SCAN's. The code is our DFT code, but for the channel's lattice and spin–orbit shift and the glass's ε∞, which are VASP's.", "check_against_measurements": {"summary": "This method failed its check, against internal photoemission from one group on 12 channels and photoemission from seven groups on silicon. Between channels, a change in the insulator's conduction edge over the channel's valence edge was 0.68 eV off (root mean square), where 0.5 was allowed and predicting no change gives 0.70. A change of insulator was 0.69 eV off for electrons, against 0.64, and 0.87 for holes, against 0.92. Without silica, both were about twice as far off as predicting no change. Against internal photoemission, the conduction edges of insulators other than silica lay 0.5 eV too low on silicon, on average, and 0.5 eV too high on germanium. Barriers for holes were 0.7 eV too high on average, and Al₂O₃'s and HfO₂'s on silicon 0.9 to 2.3 eV too high. Nine of the alloy channels weren't compared, SiGe among them. The channel's gap, which the barrier for electrons subtracts, is unchecked, as are the density, the permittivity and the bonds.", "properties": {}}, "caveats": ["The potential feels no long-range field, and it sets where the ions near the interface end up, and so the interface's dipole. Melting eight pairs again in r²SCAN moved their mean barriers by up to 0.7 eV, and the standard errors leave that out.", "A stack has a gap if r²SCAN gives it over 0.3 eV at its one k-point. The others are averaged in, and the mean is unsound if they are the majority.", "By our own rule, a cell is partly crystallised if its cations' strongest Bragg peak is over half a perfect crystal's. Glassy ones have 0.15 to 0.4 of it, and some lie between.", "The hybrid's gaps of these glasses can miss those of real films by about 2 eV either way. Silica's is 9.9 eV against a measured 8.9 (Afanas'ev and Stesmans, 2000)."], "this_stack": {"electron_barrier_ev": 0.969, "hole_barrier_ev": 2.885, "r2scan_gap_at_one_k_point_ev": 1.075}, "mean_of_all_stacks": {"electron_barrier_ev": 0.629, "hole_barrier_ev": 3.224, "percent_with_a_gap": 100.0}, "partly_crystallised": false, "strongest_bragg_peak_of_the_cations": 0.261, "mean_atom_of_the_channel_faces": {"bonds_to_insulator_anions": 2.0, "bonds_to_insulator_cations": 0.0, "bonds_along_the_face": 0.0, "share_with_under_four_bonds": 0.0}, "largest_force_left_ev_angstrom": 0.106, "quench_ps": 14.4, "structure_from_learned_potential": {"lattice_angstrom": [[11.229, 0.0, 0.0], [0.0, 11.229, 0.0], [0.0, 0.0, 32.451]], "sites_fractional": [["Ge", 0.019, 0.0116, 0.4291], ["Ge", 0.223, 0.2309, 0.4308], ["Ge", 0.0083, 0.516, 0.4309], ["Ge", 0.2081, 0.7307, 0.4231], ["Ge", 0.5049, 0.0059, 0.4403], ["Ge", 0.7082, 0.2301, 0.4356], ["Ge", 0.5187, 0.5229, 0.4311], ["Ge", 0.7368, 0.7277, 0.4359], ["Ge", 0.37, 0.1144, 0.3918], ["Ge", 0.3696, 0.6238, 0.3886], ["Ge", 0.8617, 0.1236, 0.3931], ["Ge", 0.8663, 0.6202, 0.3877], ["Si", 0.121, 0.3764, 0.3887], ["Si", 0.1128, 0.8745, 0.3813], ["Si", 0.6187, 0.3741, 0.3887], ["Si", 0.6244, 0.8752, 0.3944], ["Si", 0.2483, 0.997, 0.3457], ["Si", 0.2479, 0.4958, 0.3466], ["Si", 0.7453, 0.9954, 0.3489], ["Si", 0.7449, 0.4934, 0.3464], ["Ge", 0.9934, 0.2486, 0.3482], ["Ge", 0.9892, 0.7452, 0.3437], ["Ge", 0.4938, 0.2465, 0.3477], ["Ge", 0.5006, 0.7539, 0.3483], ["Ge", 0.1264, 0.1236, 0.3028], ["Ge", 0.3736, 0.3764, 0.3028], ["Ge", 0.1264, 0.6236, 0.3028], ["Ge", 0.3736, 0.8764, 0.3028], ["Ge", 0.6264, 0.1236, 0.3028], ["Ge", 0.8736, 0.3764, 0.3028], ["Ge", 0.6264, 0.6236, 0.3028], ["Ge", 0.8736, 0.8764, 0.3028], ["Ge", 0.0014, 0.9986, 0.2586], ["Ge", 0.2486, 0.2514, 0.2586], ["Ge", 0.0014, 0.4986, 0.2586], ["Ge", 0.2486, 0.7514, 0.2586], ["Ge", 0.5014, 0.9986, 0.2586], ["Ge", 0.7486, 0.2514, 0.2586], ["Ge", 0.5014, 0.4986, 0.2586], ["Ge", 0.7486, 0.7514, 0.2586], ["Ge", 0.3736, 0.1236, 0.2153], ["Ge", 0.3736, 0.6236, 0.2153], ["Ge", 0.8736, 0.1236, 0.2153], ["Ge", 0.8736, 0.6236, 0.2153], ["Si", 0.1264, 0.3764, 0.2153], ["Si", 0.1264, 0.8764, 0.2153], ["Si", 0.6264, 0.3764, 0.2153], ["Si", 0.6264, 0.8764, 0.2153], ["Si", 0.2486, 0.9986, 0.173], ["Si", 0.2486, 0.4986, 0.173], ["Si", 0.7486, 0.9986, 0.173], ["Si", 0.7486, 0.4986, 0.173], ["Ge", 0.0014, 0.2514, 0.173], ["Ge", 0.0014, 0.7514, 0.173], ["Ge", 0.5014, 0.2514, 0.173], ["Ge", 0.5014, 0.7514, 0.173], ["Ge", 0.1264, 0.1236, 0.1298], ["Ge", 0.3736, 0.3764, 0.1298], ["Ge", 0.1264, 0.6236, 0.1298], ["Ge", 0.3736, 0.8764, 0.1298], ["Ge", 0.6264, 0.1236, 0.1298], ["Ge", 0.8736, 0.3764, 0.1298], ["Ge", 0.6264, 0.6236, 0.1298], ["Ge", 0.8736, 0.8764, 0.1298], ["Ge", 0.9989, 0.9987, 0.0847], ["Ge", 0.2478, 0.253, 0.0868], ["Ge", 0.0003, 0.5004, 0.0839], ["Ge", 0.2474, 0.7526, 0.0842], ["Ge", 0.5012, 0.0012, 0.0834], ["Ge", 0.7485, 0.2504, 0.0825], ["Ge", 0.5079, 0.4926, 0.087], ["Ge", 0.7498, 0.7538, 0.0856], ["Ge", 0.3715, 0.1327, 0.0425], ["Ge", 0.3784, 0.6156, 0.0473], ["Ge", 0.8684, 0.1165, 0.0392], ["Ge", 0.871, 0.6266, 0.0415], ["Si", 0.1292, 0.3754, 0.0429], ["Si", 0.1231, 0.8787, 0.0404], ["Si", 0.6286, 0.3806, 0.0389], ["Si", 0.6356, 0.8834, 0.0411], ["Si", 0.2279, 0.0272, 0.0031], ["Si", 0.2694, 0.4856, 0.0043], ["Si", 0.7653, 0.9828, 0.9915], ["Si", 0.7341, 0.5239, 0.9978], ["Ge", 0.0212, 0.2275, 0.0011], ["Ge", 0.9738, 0.7733, 0.9968], ["Ge", 0.4742, 0.2802, 0.9971], ["Ge", 0.5291, 0.7222, 0.0086], ["O", 0.2471, 0.2414, 0.738], ["Nb", 0.0479, 0.0005, 0.6515], ["O", 0.8037, 0.8778, 0.8614], ["O", 0.8396, 0.3677, 0.7949], ["Ti", 0.3201, 0.2913, 0.6866], ["Ti", 0.1406, 0.6295, 0.9265], ["Ti", 0.4166, 0.5537, 0.8789], ["O", 0.1049, 0.2825, 0.5872], ["O", 0.0153, 0.7124, 0.9489], ["Ti", 0.2602, 0.7651, 0.6571], ["O", 0.0575, 0.4798, 0.9129], ["Ti", 0.1961, 0.8329, 0.8603], ["O", 0.4348, 0.7426, 0.8799], ["O", 0.5457, 0.4463, 0.7503], ["O", 0.7353, 0.0086, 0.5984], ["O", 0.607, 0.1208, 0.4541], ["Nb", 0.0163, 0.9876, 0.533], ["O", 0.9816, 0.3754, 0.6578], ["O", 0.6269, 0.3792, 0.8312], ["Ti", 0.6942, 0.1469, 0.6241], ["O", 0.2755, 0.5266, 0.9098], ["Ti", 0.6431, 0.2125, 0.7103], ["O", 0.2787, 0.9734, 0.8801], ["O", 0.8358, 0.2332, 0.6193], ["O", 0.5258, 0.4923, 0.9036], ["Ti", 0.1775, 0.6366, 0.5592], ["Ti", 0.702, 0.5542, 0.5848], ["Ti", 0.8156, 0.416, 0.5126], ["O", 0.2311, 0.7817, 0.9173], ["O", 0.865, 0.883, 0.9804], ["O", 0.4312, 0.281, 0.794], ["O", 0.4243, 0.3506, 0.6438], ["Ti", 0.5664, 0.8072, 0.6891], ["O", 0.6065, 0.6718, 0.7147], ["Ti", 0.1663, 0.5436, 0.7291], ["O", 0.1109, 0.6282, 0.4481], ["O", 0.418, 0.791, 0.669], ["O", 0.5061, 0.9723, 0.9105], ["O", 0.1825, 0.9713, 0.5331], ["Ti", 0.9118, 0.351, 0.7449], ["O", 0.049, 0.8629, 0.8424], ["O", 0.4801, 0.0537, 0.7981], ["O", 0.2346, 0.2472, 0.8949], ["O", 0.0324, 0.455, 0.7345], ["Ti", 0.9168, 0.4033, 0.9241], ["O", 0.4472, 0.9525, 0.4873], ["O", 0.7194, 0.5894, 0.7912], ["O", 0.4614, 0.6007, 0.8173], ["Ti", 0.5895, 0.1115, 0.9144], ["Nb", 0.0187, 0.6804, 0.8174], ["O", 0.5535, 0.5388, 0.6062], ["O", 0.6738, 0.4086, 0.5603], ["O", 0.792, 0.5036, 0.6277], ["O", 0.1406, 0.5169, 0.6019], ["O", 0.6268, 0.6219, 0.452], ["Ti", 0.7643, 0.4924, 0.8368], ["Nb", 0.1195, 0.101, 0.7547], ["O", 0.1197, 0.1213, 0.4474], ["Ti", 0.8712, 0.7196, 0.5326], ["O", 0.5952, 0.8307, 0.8115], ["Ti", 0.2024, 0.396, 0.8783], ["O", 0.8503, 0.3661, 0.874], ["O", 0.2663, 0.0206, 0.7451], ["O", 0.817, 0.2542, 0.7117], ["O", 0.2481, 0.8448, 0.4575], ["Nb", 0.3813, 0.8712, 0.9267], ["O", 0.1337, 0.6671, 0.8629], ["O", 0.2679, 0.2903, 0.4782], ["O", 0.2302, 0.5168, 0.5247], ["O", 0.4576, 0.177, 0.8682], ["O", 0.9291, 0.5527, 0.8309], ["O", 0.2347, 0.7182, 0.6068], ["O", 0.9646, 0.2756, 0.9528], ["O", 0.7326, 0.6262, 0.8663], ["O", 0.6535, 0.3138, 0.662], ["O", 0.9872, 0.9451, 0.4777], ["O", 0.5764, 0.2052, 0.594], ["O", 0.9516, 0.138, 0.5295], ["O", 0.0081, 0.2361, 0.7734], ["O", 0.2364, 0.1372, 0.8112], ["O", 0.2919, 0.7446, 0.532], ["O", 0.1854, 0.6675, 0.6933], ["Ti", 0.4461, 0.7595, 0.8249], ["O", 0.9268, 0.4624, 0.4726], ["O", 0.777, 0.9828, 0.7892], ["Ti", 0.6176, 0.9813, 0.7782], ["O", 0.13, 0.1192, 0.9848], ["O", 0.3616, 0.3899, 0.9836], ["O", 0.5252, 0.2186, 0.9504], ["O", 0.3002, 0.4944, 0.7583], ["O", 0.5759, 0.9208, 0.7302], ["O", 0.6616, 0.0896, 0.678], ["O", 0.0282, 0.6781, 0.5404], ["Nb", 0.1294, 0.3842, 0.6342], ["O", 0.3309, 0.432, 0.8438], ["Ti", 0.744, 0.7596, 0.8322], ["O", 0.1838, 0.914, 0.6557], ["O", 0.9314, 0.1172, 0.8438], ["Ti", 0.8097, 0.3794, 0.6618], ["O", 0.7658, 0.7265, 0.5811], ["O", 0.4497, 0.4692, 0.4756], ["O", 0.2195, 0.2273, 0.6526], ["Ti", 0.6683, 0.5445, 0.7404], ["O", 0.2276, 0.4339, 0.6829], ["O", 0.461, 0.1978, 0.7142], ["Nb", 0.5185, 0.3687, 0.5976], ["O", 0.0805, 0.3497, 0.8435], ["O", 0.1905, 0.5815, 0.9793], ["O", 0.7947, 0.4721, 0.713], ["O", 0.7412, 0.3031, 0.4813], ["O", 0.7025, 0.0474, 0.9531], ["O", 0.68, 0.826, 0.6503], ["O", 0.1097, 0.6475, 0.7729], ["Ti", 0.3004, 0.1318, 0.8613], ["Ti", 0.3712, 0.1436, 0.7603], ["Ti", 0.9479, 0.2743, 0.8296], ["Ti", 0.3036, 0.8817, 0.5074], ["O", 0.9113, 0.8786, 0.5582], ["O", 0.9231, 0.893, 0.6492], ["O", 0.8806, 0.7701, 0.7994], ["O", 0.2961, 0.8109, 0.8156], ["O", 0.0466, 0.0926, 0.7002], ["O", 0.0284, 0.0637, 0.599], ["O", 0.6346, 0.6224, 0.9857], ["O", 0.0252, 0.9924, 0.7796], ["O", 0.7885, 0.5748, 0.5301], ["O", 0.4061, 0.3608, 0.5563], ["Ti", 0.4182, 0.4493, 0.7893], ["O", 0.8148, 0.7654, 0.4815], ["O", 0.3089, 0.9691, 0.9671], ["O", 0.4585, 0.7728, 0.9631], ["O", 0.9116, 0.361, 0.5507], ["O", 0.808, 0.4749, 0.9585], ["Nb", 0.578, 0.2236, 0.8241], ["Ti", 0.3346, 0.4088, 0.5084], ["Ti", 0.9593, 0.2288, 0.5777], ["O", 0.6731, 0.1486, 0.8662], ["Ti", 0.9048, 0.9667, 0.8234], ["Ti", 0.7919, 0.8652, 0.6132], ["O", 0.6479, 0.1718, 0.7703]]}, "structure_after_r2scan": {"lattice_angstrom": [[11.229, 0.0, 0.0], [0.0, 11.229, 0.0], [0.0, 0.0, 32.451]], "sites_fractional": [["Ge", 0.024, 0.0128, 0.4279], ["Ge", 0.2276, 0.2298, 0.4302], ["Ge", 0.0189, 0.5179, 0.4285], ["Ge", 0.213, 0.7339, 0.422], ["Ge", 0.5119, 0.0092, 0.4387], ["Ge", 0.7135, 0.2322, 0.4348], ["Ge", 0.5236, 0.522, 0.431], ["Ge", 0.7401, 0.7268, 0.4351], ["Ge", 0.3731, 0.1146, 0.3915], ["Ge", 0.3745, 0.6245, 0.3895], ["Ge", 0.8656, 0.1241, 0.3933], ["Ge", 0.8699, 0.6193, 0.3877], ["Si", 0.1282, 0.3758, 0.3882], ["Si", 0.117, 0.8758, 0.3807], ["Si", 0.6223, 0.3745, 0.3886], ["Si", 0.6294, 0.8761, 0.3946], ["Si", 0.2507, 0.9988, 0.3449], ["Si", 0.2515, 0.4982, 0.3462], ["Si", 0.748, 0.997, 0.3483], ["Si", 0.7466, 0.4943, 0.3457], ["Ge", 0.9965, 0.2501, 0.3478], ["Ge", 0.9912, 0.7467, 0.3435], ["Ge", 0.4959, 0.2478, 0.3471], ["Ge", 0.5034, 0.7552, 0.3481], ["Ge", 0.1264, 0.1236, 0.3028], ["Ge", 0.3736, 0.3764, 0.3028], ["Ge", 0.1264, 0.6236, 0.3028], ["Ge", 0.3736, 0.8764, 0.3028], ["Ge", 0.6264, 0.1236, 0.3028], ["Ge", 0.8736, 0.3764, 0.3028], ["Ge", 0.6264, 0.6236, 0.3028], ["Ge", 0.8736, 0.8764, 0.3028], ["Ge", 0.0014, 0.9986, 0.2586], ["Ge", 0.2486, 0.2514, 0.2586], ["Ge", 0.0014, 0.4986, 0.2586], ["Ge", 0.2486, 0.7514, 0.2586], ["Ge", 0.5014, 0.9986, 0.2586], ["Ge", 0.7486, 0.2514, 0.2586], ["Ge", 0.5014, 0.4986, 0.2586], ["Ge", 0.7486, 0.7514, 0.2586], ["Ge", 0.3736, 0.1236, 0.2153], ["Ge", 0.3736, 0.6236, 0.2153], ["Ge", 0.8736, 0.1236, 0.2153], ["Ge", 0.8736, 0.6236, 0.2153], ["Si", 0.1264, 0.3764, 0.2153], ["Si", 0.1264, 0.8764, 0.2153], ["Si", 0.6264, 0.3764, 0.2153], ["Si", 0.6264, 0.8764, 0.2153], ["Si", 0.2486, 0.9986, 0.173], ["Si", 0.2486, 0.4986, 0.173], ["Si", 0.7486, 0.9986, 0.173], ["Si", 0.7486, 0.4986, 0.173], ["Ge", 0.0014, 0.2514, 0.173], ["Ge", 0.0014, 0.7514, 0.173], ["Ge", 0.5014, 0.2514, 0.173], ["Ge", 0.5014, 0.7514, 0.173], ["Ge", 0.1264, 0.1236, 0.1298], ["Ge", 0.3736, 0.3764, 0.1298], ["Ge", 0.1264, 0.6236, 0.1298], ["Ge", 0.3736, 0.8764, 0.1298], ["Ge", 0.6264, 0.1236, 0.1298], ["Ge", 0.8736, 0.3764, 0.1298], ["Ge", 0.6264, 0.6236, 0.1298], ["Ge", 0.8736, 0.8764, 0.1298], ["Ge", 0.0001, 0.9978, 0.0849], ["Ge", 0.2502, 0.2507, 0.0869], ["Ge", 0.0019, 0.4989, 0.0845], ["Ge", 0.2492, 0.7511, 0.0847], ["Ge", 0.503, 0.9993, 0.084], ["Ge", 0.7495, 0.2497, 0.0831], ["Ge", 0.5091, 0.4918, 0.0871], ["Ge", 0.752, 0.7517, 0.0856], ["Ge", 0.375, 0.1297, 0.0422], ["Ge", 0.3798, 0.6154, 0.0469], ["Ge", 0.8708, 0.1176, 0.0393], ["Ge", 0.8749, 0.6252, 0.041], ["Si", 0.1315, 0.3749, 0.0431], ["Si", 0.1261, 0.8774, 0.0405], ["Si", 0.6313, 0.3792, 0.0387], ["Si", 0.6367, 0.881, 0.0411], ["Si", 0.229, 0.0267, 0.0035], ["Si", 0.2736, 0.4819, 0.0046], ["Si", 0.7701, 0.9796, 0.9936], ["Si", 0.737, 0.5231, 0.9977], ["Ge", 0.0245, 0.2281, 0.0017], ["Ge", 0.9785, 0.773, 0.9974], ["Ge", 0.478, 0.2777, 0.9975], ["Ge", 0.5324, 0.72, 0.0088], ["O", 0.2653, 0.2409, 0.7358], ["Nb", 0.0508, 0.9945, 0.6512], ["O", 0.8195, 0.8721, 0.8588], ["O", 0.8532, 0.3622, 0.7941], ["Ti", 0.3434, 0.2986, 0.685], ["Ti", 0.1457, 0.627, 0.9265], ["Ti", 0.4251, 0.553, 0.8788], ["O", 0.1215, 0.275, 0.585], ["O", 0.0229, 0.7117, 0.9493], ["Ti", 0.2674, 0.7606, 0.6551], ["O", 0.0618, 0.4805, 0.9124], ["Ti", 0.2094, 0.8274, 0.8588], ["O", 0.4442, 0.7415, 0.8795], ["O", 0.5602, 0.4474, 0.7496], ["O", 0.7449, 0.0114, 0.5957], ["O", 0.609, 0.1268, 0.4539], ["Nb", 0.0235, 0.9863, 0.5313], ["O", 0.0005, 0.3727, 0.653], ["O", 0.6393, 0.3768, 0.83], ["Ti", 0.7028, 0.1478, 0.623], ["O", 0.2835, 0.5226, 0.909], ["Ti", 0.6631, 0.2088, 0.7094], ["O", 0.2893, 0.9699, 0.8785], ["O", 0.8459, 0.2324, 0.6187], ["O", 0.5346, 0.4899, 0.9028], ["Ti", 0.1905, 0.6352, 0.5555], ["Ti", 0.7143, 0.5524, 0.5844], ["Ti", 0.837, 0.4159, 0.5099], ["O", 0.2381, 0.7789, 0.9165], ["O", 0.869, 0.881, 0.9808], ["O", 0.446, 0.2796, 0.7925], ["O", 0.451, 0.3693, 0.6475], ["Ti", 0.5746, 0.8029, 0.6868], ["O", 0.625, 0.6699, 0.7119], ["Ti", 0.1804, 0.5394, 0.7275], ["O", 0.1136, 0.6341, 0.4468], ["O", 0.4247, 0.7849, 0.6685], ["O", 0.5123, 0.9722, 0.9116], ["O", 0.1888, 0.9681, 0.533], ["Ti", 0.9277, 0.3454, 0.7442], ["O", 0.0628, 0.8579, 0.8403], ["O", 0.4965, 0.0523, 0.7962], ["O", 0.2462, 0.2457, 0.894], ["O", 0.0474, 0.4499, 0.732], ["Ti", 0.9221, 0.4034, 0.924], ["O", 0.4515, 0.9524, 0.4852], ["O", 0.7352, 0.5861, 0.7889], ["O", 0.4744, 0.5985, 0.8173], ["Ti", 0.5994, 0.1083, 0.9161], ["Nb", 0.033, 0.6768, 0.8154], ["O", 0.5648, 0.547, 0.6038], ["O", 0.6811, 0.4019, 0.5638], ["O", 0.8047, 0.5042, 0.628], ["O", 0.1661, 0.5101, 0.5979], ["O", 0.6294, 0.6234, 0.4519], ["Ti", 0.7762, 0.4869, 0.8354], ["Nb", 0.1361, 0.0983, 0.7532], ["O", 0.1214, 0.1236, 0.4473], ["Ti", 0.8805, 0.7168, 0.5313], ["O", 0.6093, 0.8269, 0.8102], ["Ti", 0.2141, 0.3947, 0.8772], ["O", 0.8604, 0.3646, 0.8729], ["O", 0.2825, 0.0199, 0.7431], ["O", 0.838, 0.2485, 0.7104], ["O", 0.2455, 0.8474, 0.4581], ["Nb", 0.3844, 0.8723, 0.9274], ["O", 0.1464, 0.6617, 0.8611], ["O", 0.2776, 0.2857, 0.4779], ["O", 0.2365, 0.5165, 0.5193], ["O", 0.4656, 0.174, 0.8654], ["O", 0.9418, 0.5505, 0.8288], ["O", 0.2426, 0.7163, 0.6046], ["O", 0.9697, 0.2763, 0.9526], ["O", 0.7439, 0.6228, 0.8641], ["O", 0.6719, 0.3107, 0.6629], ["O", 0.9918, 0.9452, 0.4767], ["O", 0.577, 0.2065, 0.5965], ["O", 0.9612, 0.1385, 0.5294], ["O", 0.0241, 0.2331, 0.773], ["O", 0.2495, 0.136, 0.8093], ["O", 0.3047, 0.7421, 0.5303], ["O", 0.1925, 0.6628, 0.6911], ["Ti", 0.4601, 0.7571, 0.8249], ["O", 0.9482, 0.4603, 0.4724], ["O", 0.79, 0.9783, 0.7866], ["Ti", 0.6299, 0.9754, 0.7762], ["O", 0.1317, 0.1191, 0.9851], ["O", 0.3646, 0.3861, 0.9836], ["O", 0.5285, 0.2162, 0.9499], ["O", 0.3158, 0.4906, 0.7569], ["O", 0.5851, 0.917, 0.728], ["O", 0.6802, 0.086, 0.6766], ["O", 0.0385, 0.6759, 0.5394], ["Nb", 0.1507, 0.3804, 0.6308], ["O", 0.342, 0.4303, 0.8428], ["Ti", 0.7595, 0.7537, 0.8293], ["O", 0.1858, 0.9066, 0.6549], ["O", 0.9431, 0.1117, 0.8418], ["Ti", 0.8282, 0.3767, 0.6599], ["O", 0.7766, 0.7239, 0.5795], ["O", 0.4603, 0.4647, 0.4764], ["O", 0.2527, 0.2335, 0.648], ["Ti", 0.6846, 0.5417, 0.7383], ["O", 0.2405, 0.4332, 0.6815], ["O", 0.4808, 0.1988, 0.713], ["Nb", 0.529, 0.374, 0.5966], ["O", 0.0905, 0.3473, 0.8432], ["O", 0.1973, 0.5771, 0.9781], ["O", 0.8106, 0.466, 0.7121], ["O", 0.7514, 0.3074, 0.4804], ["O", 0.7097, 0.0461, 0.9545], ["O", 0.6788, 0.829, 0.6457], ["O", 0.1249, 0.6441, 0.7711], ["Ti", 0.3101, 0.1298, 0.8601], ["Ti", 0.3872, 0.1451, 0.7576], ["Ti", 0.9595, 0.2698, 0.8289], ["Ti", 0.3111, 0.8819, 0.5062], ["O", 0.9199, 0.8766, 0.5569], ["O", 0.9222, 0.8903, 0.649], ["O", 0.8958, 0.7683, 0.7961], ["O", 0.3109, 0.8073, 0.8142], ["O", 0.0638, 0.0927, 0.6983], ["O", 0.0353, 0.0606, 0.5995], ["O", 0.6371, 0.621, 0.9852], ["O", 0.0406, 0.9891, 0.7769], ["O", 0.7975, 0.5686, 0.5293], ["O", 0.4076, 0.3664, 0.5587], ["Ti", 0.4334, 0.447, 0.7887], ["O", 0.8209, 0.7616, 0.481], ["O", 0.308, 0.9706, 0.9661], ["O", 0.459, 0.7722, 0.9634], ["O", 0.9238, 0.3627, 0.5517], ["O", 0.8119, 0.4754, 0.9581], ["Nb", 0.5917, 0.2188, 0.8234], ["Ti", 0.3426, 0.405, 0.5077], ["Ti", 0.9724, 0.229, 0.5771], ["O", 0.6815, 0.1467, 0.8669], ["Ti", 0.9181, 0.961, 0.8206], ["Ti", 0.7977, 0.8663, 0.6107], ["O", 0.6646, 0.1698, 0.77]]}, "definitions": "The barrier for holes is the channel's valence edge less the insulator's, and that for electrons is the insulator's conduction edge less the channel's. By our own rule, the glass's valence edge passes over one filled level for every 20 anions, which in oxides usually puts it 0.2 to 0.7 eV under the highest, and with nitrogen can put it further. Its conduction edge passes over up to as many empty levels that are spread over fewer than ten atoms.", "run_times": ["r²SCAN and HSE06 on the channel's crystal in our DFT code (8 atoms): 227 s on 16 vCPUs (AMD EPYC).", "melt, quench and vibrations of the glass with PET-MAD, 6 runs (93 atoms): 1,350 to 1,424 s each on 4 vCPUs (AMD EPYC).", "r²SCAN relaxation of the glass in our DFT code, 6 runs (93 atoms): 85 to 488 s each on 16 vCPUs (AMD EPYC, Intel Xeon).", "levels of the glass in our DFT code, once with HSE06 and twice with dielectric-dependent PBE0, 6 runs (93 atoms): 209 to 400 s each on 16 vCPUs (AMD EPYC, Intel Xeon).", "melt and quench of the insulator on the channel with PET-MAD, 10 runs (228 atoms): 442 to 1,619 s each on 16 vCPUs (AMD EPYC, Intel Xeon).", "r²SCAN relaxation of the stack in our DFT code, 10 runs (228 atoms): 303 to 795 s each on 16 vCPUs (Intel Xeon)."]}